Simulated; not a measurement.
{"formula": "BiGa2OF7", "space_group": "Imm2", "property": "large polarons", "method": {"name": "r²SCAN, by Fröhlich's model and Feynman's solution of it, from the band masses, the Born charges and the vibrations at Γ", "program": "dft", "known_error": "In our tests on six simple semiconductors and halides, the electrons' coupling lay within 20% of the value that follows from measurements in five (listed by Devreese, arXiv:cond-mat/0004497) and was half of it in CuCl (whose measured phonon we took from memory), and holes, edges of d or f bands and compounds of Pb, Bi or Po weren't tested."}, "notes": ["Spin–orbit coupling is left out. Where an edge is made of the levels of Bi, other than s levels, it can change that carrier's mass severalfold, and the other values change with the mass.", "Masses are in electron masses, at the polar phonons' energy from each band edge, and α is the Fröhlich coupling. The model leaves out short-range forces, which can trap a carrier whatever its α.", "Here k is in the reciprocal vectors of the cell that is given.", "The remaining notes are on the crystal's structure and ground state.", "With spin–orbit coupling a gap in r²SCAN is usually too narrow, so it needn't be nearer the real one than the gap without."], "caution": "Some of these results are doubtful; see the notes after them.", "values": {"electron_frohlich_coupling": null, "electron_polaron_binding_meV": null, "electron_polaron_mass_m_e": null, "hole_frohlich_coupling": 7.46, "hole_polaron_binding_meV": null, "hole_polaron_mass_m_e": null, "mean_longitudinal_polar_phonon_meV": 53}, "structure": {"cell": {"a": 5.9, "b": 7.218, "c": 7.317}, "sites": [["Bi", "2a", 0, 0, 0], ["Ga", "4c", 0.2466, 0, 0.4572], ["O", "2a", 0, 0, 0.2912], ["F", "2a", 0, 0, 0.6398], ["F", "2b", 0, 0.5, 0.1263], ["F", "2b", 0, 0.5, 0.7893], ["F", "8e", 0.2498, 0.2396, 0.9799]], "relaxed_in": "r²SCAN", "starting_structure": "a calculated one, made by putting other elements into a structure from the Materials Project or the Crystallography Open Database and relaxing it with the learned potential PET-OMat"}, "ground_state": {"method": "r²SCAN", "program": "dft", "energy_above_hull_meV_per_atom": 66, "magnetic_order": "none"}, "notes_on_the_results": {"notes": ["ε∞ is 2.60 and ε₀ is 8.16, and 1/ε∞ − 1/ε₀, as a mean over directions, is 0.260. The longitudinal polar modes that screen most lie between 24 and 85 meV. One mean stands for them only roughly.", "Electrons, at the zone-boundary point k = (0, 0.5, 0.5): the conductivity mass is 0.62, and α uses ⟨√m⟩² = 0.62. Summed over the polar modes, α is 3.43, and with a mean phonon of 53 meV the length √(ħ/2mω) is 10.8 Å. The polaron is bound by 190 meV, and its mass is 1.4. None of these numbers for the electrons counts as a value, since in r²SCAN another valley at the zone-boundary point k = (0.5, 0, 0.5), or a flat stretch of the band, lies within 0.05 eV of their edge, and the model leaves that out.", "Holes, at a point near k = (0.32, 0, 0.62): the conductivity mass is 2.1, and α uses ⟨√m⟩² = 3.0. Summed over the polar modes, α is 7.46, and with a mean phonon of 53 meV the length √(ħ/2mω) is 4.9 Å. The polaron is bound by 468 meV, and its mass is 180. With the band's anisotropy, the coupling adds to the polaron's mass, to first order, as α = 11.93 would in a round band. By direction and band, the masses run from about 0.65 to 55 or more, so one mass stands for them only roughly. The polaron's binding and mass count as no value, since so strongly coupled a carrier may well trap itself and hop, which a large polaron's model doesn't describe. The conductivity mass and the polaron's mass are unsure, since they depend on how the band is interpolated and averaged between the calculated directions. At the zone-boundary point k = (0, 0.5, 0.5) the valence bands are within 0.02 eV of this edge, which a parabola with that conductivity mass wouldn't be, so the holes' values are rough.", "Each band within 0.12 eV of an edge is calculated out to 0.4 Å⁻¹ from it, and interpolated smoothly between the calculated directions. The conductivity mass is from the carriers' mean squared speed in those bands, by Boltzmann's weights. Their kT is set to two fifths of the phonons' energy, so that a parabolic band's current would be carried at that energy.", "For the coupling and the range of masses, a band is taken as a parabola in each direction, which understates α and the polaron's mass where it flattens further out. Where it doesn't reach the phonons' energy, the parabola is fitted where it comes nearest to that, and is rough. In the coupling, a split-off band counts by its Boltzmann factor at 300 K, or is left out if it's over 0.04 eV away and flat in some direction. A polaron's mass is the conductivity mass times the factor that Feynman's whole solution gives for the ellipsoid that best fits its band.", "The lowest vibration at Γ, at 28 cm⁻¹, is too near zero to tell whether the crystal would distort.", "The stiffness against its softest strain is too small, or too uncertain, to tell whether the structure is mechanically stable.", "The remaining notes are on the crystal's structure and ground state.", "Without spin–orbit coupling, a wide gap in r²SCAN of an oxide of Bi is typically within about 10% of the measured edge of absorption."]}, "run_times": {"this_property": ["r²SCAN DFPT Γ-point phonons, permittivity and Born charges with their ground state (11 atoms, 4×4×4 k-mesh, further k-points of its own for the field's response): 53 s on 16 vCPUs (Intel Xeon).", "r²SCAN single point with band energies, 6 runs (11 atoms, 4×4×4 k-mesh): from 9 s (bands at 30 k-points) to 20 s (bands at 105 k-points) on 4 vCPUs, summing to 75 s.", "r²SCAN single point with band energies (11 atoms, 4×4×4 k-mesh, bands at 197 k-points): 20 s on 16 vCPUs (Intel Xeon).", "r²SCAN single point with band energies, 7 runs (11 atoms, 4×4×4 k-mesh, bands at 15 k-points): 9 to 21 s each on 4 vCPUs (Intel Xeon), summing to 1.8 min.", "Together these used 32 vCPU-minutes."]}}